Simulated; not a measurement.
{"formula": "TaCrSi4", "space_group": "C2/m", "property": "optical response and colour of a metal", "method": {"name": "r²SCAN", "program": "dft", "known_error": "In our tests on 21 metals, its reflectance near 633 nm missed the measured one by 4 percentage points in the median, but by 19 to 28 in copper, TiN and AuAl₂, and in an earlier test by 38 in VN."}, "notes": ["The spectrum is that of independent particles, without local fields or spin–orbit coupling. The free electrons' damping isn't calculated, but taken as 0.1 eV. The transitions between bands are smeared by 0.1 eV, and their lifetimes, which would smooth peaks and dips, are left out.", "A reflectance is a flat surface's at normal incidence, and the colour is that of its mirror reflection in daylight. They and ε are means over polarisations. The film is free-standing and has that mean ε, and the sunlight is AM1.5G. The sphere is far smaller than the wavelength, and a value for a range is a mean over photon energy.", "The lowest plasmon is taken as the first energy at which ε₁ rises through zero with an ε₂ under 2, or under 5 if that zero is sharp. The strongest peak of energy loss can lie far higher. Over 8 eV ε₁ often grazes zero, so the plasmon can be many eV wide, and another zero could have counted. Its energy hasn't been tested against measurement.", "The remaining notes are on the crystal's structure and ground state.", "r²SCAN puts the magnetic metals Cr, Fe and Co too low in energy beside many of their compounds, so one that has been made can seem unstable, most of all where that element is among its competing phases."], "structure": {"cell": {"a": 8.44, "b": 3.147, "c": 6.391, "beta": 111.92}, "sites": [["Ta", "2a", 0, 0, 0], ["Cr", "2c", 0, 0, 0.5], ["Si", "4i", 0.3367, 0, 0.1856], ["Si", "4i", 0.3359, 0, 0.6547]], "relaxed_in": "r²SCAN", "starting_structure": "a calculated one from the Alexandria database"}, "values": {"unscreened_plasma_energy_of_free_electrons_eV": 3.81, "least_unscreened_plasma_energy_over_polarisations_eV": 2.76, "polarisation_of_plasmon_and_onset": "in the direction in which the crystal conducts best", "lowest_plasmon_eV": 21.3, "interband_onset_eV": null, "reflectance_percent": {"450 nm": 47, "550 nm": 50, "633 nm": 47, "650 nm": 46}, "permittivity_at_633_nm": {"ε1": 20, "ε2": 16}, "interband_ε2": {"0.5 eV": 20, "0.75 eV": 17, "1 eV": 14, "1.25 eV": 14, "1.5 eV": 14, "2 eV": 17, "3 eV": 18, "5 eV": 27}, "colour_CIELAB": {"L*": 76, "a*": -3, "b*": 2, "C*": 3}, "sunlight_absorbed_by_an_opaque_piece_percent": 52, "daylight_through_a_10_nm_film_percent": 19, "width_of_hyperbolic_range_eV": 0.0, "absorption_of_a_small_sphere_in_water_um2_per_um3": {"400 to 700 nm": 7.2, "700 to 1350 nm": 4.0}, "mean_interband_ε2_from_800_to_2500_nm": 15}, "ground_state": {"method": "r²SCAN", "program": "dft", "energy_above_hull_meV_per_atom": 102, "magnetic_order": "none"}, "notes_on_the_results": {"notes": ["The free electrons' plasma energy is 3.81 eV (4.8 along b, 3.6 at 7° from c and 2.8 nearly perpendicular to the bc plane). The plasmon is given for light polarised in the direction in which the crystal conducts best. That polarisation's ε₁ first rises through zero at 0.95 eV, but with an ε₂ of 17 that is too damped to count as a plasmon. The lowest zero that is sharp, or has little loss, is the plasmon at 21.30 eV.", "Up to 8 eV, the mean ε₂ of the transitions between bands has local peaks of 22 at 2.3 eV and 28 at 5.1 eV. For light polarised in the direction in which the crystal conducts best, the ε₂ of the transitions between bands is already over 1 at 0.3 eV, the lowest energy that is looked at, so no onset is given. A clear window, in which it stays under 1 just above the plasmon, is looked for only where the plasmon lies under 5 eV.", "At 633 nm, depending on the polarisation, the reflectance runs from 45 to 51%, a contrast of 7 points by the unrounded values.", "Between 0.5 and 5 eV, a small sphere of it in water absorbs with its most prominent peak at 0.86 eV, where its cross-section for each volume is 4.8 μm² per μm³ and ε is 2.7 + 10i for the polarisation that absorbs most. By 5 eV that cross-section has risen further, to 19. The sphere's plasmon needs ε₁ near −3.5 and a small ε₂.", "From 0.41 eV to 0.94 eV, ε₁ is negative for one polarisation and positive for another, and that is the widest of several such stretches. But to count as hyperbolic it has to be larger in size than ε₂ in both, and no such range is 0.05 eV wide. Within that stretch it comes nearest at 0.80 eV, where ε is −8.4 + 18i along b and 13 + 28i nearly perpendicular to the bc plane."]}, "run_times": {"this_property": ["r²SCAN single point with independent-particle optics (6 atoms, 768 k-points, 384-point k-mesh for the optics, 58 bands, k·p interpolation between the k-points): 36 s on 4 vCPUs (AMD EPYC)."]}}